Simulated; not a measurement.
{"material": "amorphous SiO₂/largely crystalline HfO₂ with an oxide layer of 75% Nd and 25% Dy", "family": "dipole layers between amorphous silica and largely crystalline hafnia", "design": {"dopant": "Dy", "codopant": "Nd", "share": 75}, "added_cations_1e14_per_cm2": {"Dy": 1.81, "Nd": 5.44}, "method": "Learned potentials made this structure. NEP89 quenched the two films, and PET-MAD relaxed them, and then, with every mass set to 25 u, melted the middle of the stack at 5000 K, held it at 3200 K for 4.5 ps, cooled it to 1400 K in 9 ps and then to 100 K, and relaxed it. r²SCAN in our DFT code at 500 eV (PAW, Γ point, dipole correction) then relaxed it for up to 12 steps, towards 0.12 eV/Å. Atoms tagged 0 stayed where the potentials put them, and those tagged 2 moved as one body. The undoped stacks' and crystalline oxides' values were calculated beforehand in our DFT code, with the same PAW files. A threshold shift is the vacuum step of a blank, which is the same stack with a layer of HfO₂, less this stack's. The learned potential is poor for open 4f shells, so it melted Y in place of Dy, and only the DFT relaxation tells the two apart. There Dy is trivalent, with its 4f electrons held in the core, so their levels are left out of the gap. The learned potential is poor for open 4f shells, so it melted La in place of Nd, and only the DFT relaxation tells the two apart. There Nd is trivalent, with its 4f electrons held in the core, so their levels are left out of the gap.", "check_against_measurements": "This method missed its check: for six elements, differences between mean shifts were 0.32 V off, where 0.25 was allowed and predicting no change gives 0.44. That supports a large change's direction, and not its size. The other quantities are unchecked. Measured with Dy alone, in other stacks: about −0.25 V from a 1 nm cap, of which an unknown share reached the interface (Van Elshocht et al., Journal of Vacuum Science and Technology B 27, 209, 2009). No measured shift was compared for Nd.", "limits": "There is no silicon channel, gate metal or fixed charge, and the layer was put at the interface by hand. The potentials have no explicit long-range electrostatics. PET-MAD's energies favour large dipoles more than r²SCAN's do, so it probably exaggerates differences between layers. The slab's free faces can set its gap. The melt's height is fixed by an assumed volume for each oxide, which the added thickness mostly repeats.", "note": "This is one small glass. Its step scatters from glass to glass by 0.6 to 1.2 V, depending on the layer, so only the mean of many is a prediction. A state's shares are as our DFT code divides it among the atoms, and another division would give other shares.", "caution": "Some of these results are doubtful; see the notes after them.", "zero_of_the_shifts": "The blank only adds HfO₂ to HfO₂, which should shift nothing, yet its vacuum step lies 0.26 ± 0.05 V from that of the stack with no layer, for an unknown cause. So the zero of these shifts is unsure by about that much, and those from the blank were mostly more negative than the measured ones.", "threshold_shift_of_all_cells_V": {"mean": -0.584, "standard_error": 0.072, "cells": 128, "mean_from_the_stack_with_no_layer": -0.319}, "r2SCAN": {"vacuum_step_hafnia_less_silica_eV": -1.334, "slab_gap_eV": 3.93, "highest_filled_state_shares": {"O": 0.93, "Si": 0.0, "Hf": 0.02, "Dy": 0.0, "Nd": 0.05}, "lowest_empty_state_shares": {"O": 0.4, "Si": 0.0, "Hf": 0.6, "Dy": 0.0, "Nd": 0.0}, "threshold_shift_V": -0.054, "largest_force_left_eV_per_angstrom": 0.072, "dopants": {"Dy": {"effective_coordination_number": 5.33, "oxygen_bond_angstrom": 2.308, "share_of_its_oxygens_on_Si": 0.88, "share_of_its_oxygens_on_Hf": 0.0}, "Nd": {"effective_coordination_number": 5.68, "oxygen_bond_angstrom": 2.394, "share_of_its_oxygens_on_Si": 0.32, "share_of_its_oxygens_on_Hf": 0.64}}, "Si_O_Si_bridges": 41, "oxygens_on_one_Si": 14, "O_O_bonds": 0}, "structure_from_the_learned_potentials": {"cell_angstrom": [10.5, 10.5, 29.0], "elements": "O O O Si O O Si Si O O O O O O Si O O Si Si O O O Si O O Si Si Si Si O O O Si Si O O O O O O O O O Si O Si O O O O O O Si Si Si O Si O Si O Si O O Si O Si Si O O O O O O O Hf O O O Hf O O O Hf O O O O Hf Hf Hf O Hf Hf Hf O Hf Hf O Hf O Hf Hf O O O Hf Hf O O O O O Hf O O O Hf O O O Hf Hf O Hf O Hf Hf O O O O O O O O O Hf O O O O O O O O O O Dy Dy O Nd Nd Nd O O O Nd O O O O Nd Nd O", "tags": "00101011101100111000011000001111010101111000110011001100011111110000110021212221121112122211212111211121221221111212221222212111111222112222121211111111111111111111", "positions_angstrom": [[1.993, 1.491, 8.659], [4.124, 2.274, 7.262], [2.978, 9.896, 9.911], [9.264, 4.665, 5.737], [7.791, 0.867, 10.073], [5.684, 2.677, 5.23], [4.438, 9.806, 9.284], [4.172, 4.384, 12.355], [5.15, 8.395, 9.693], [8.797, 4.752, 7.292], [9.54, 10.088, 18.218], [1.148, 5.695, 9.385], [2.145, 7.383, 7.722], [10.11, 0.345, 8.414], [6.862, 5.207, 10.782], [0.763, 10.01, 11.6], [3.387, 3.022, 9.714], [0.971, 0.713, 7.651], [4.201, 2.12, 5.656], [4.209, 0.537, 5.294], [8.827, 8.846, 5.747], [8.327, 2.455, 14.526], [8.65, 10.413, 9.032], [0.707, 1.694, 6.368], [6.186, 9.282, 5.726], [2.077, 8.446, 6.489], [9.853, 7.606, 6.057], [4.667, 9.713, 6.115], [6.528, 0.411, 11.008], [6.768, 6.798, 10.968], [0.542, 3.764, 10.928], [6.844, 4.68, 9.222], [0.854, 7.152, 8.686], [9.413, 3.561, 10.851], [7.365, 2.613, 7.361], [5.689, 4.534, 11.667], [4.688, 10.034, 7.703], [3.58, 0.232, 12.432], [9.589, 7.982, 12.194], [0.761, 8.086, 9.981], [6.146, 1.233, 12.396], [10.065, 7.369, 7.683], [2.804, 2.816, 5.083], [7.881, 3.848, 8.279], [5.248, 0.536, 10.031], [9.57, 2.722, 13.526], [1.689, 9.894, 7.094], [1.978, 3.761, 7.36], [3.029, 4.922, 11.318], [9.018, 9.204, 10.005], [3.549, 8.567, 5.814], [7.71, 10.076, 7.75], [4.596, 1.318, 13.08], [1.48, 5.164, 10.899], [2.926, 2.761, 8.229], [8.186, 3.61, 5.064], [1.425, 3.113, 5.975], [6.706, 9.386, 11.547], [0.382, 0.484, 14.855], [9.452, 10.251, 15.047], [5.783, 8.087, 11.157], [9.092, 2.453, 11.971], [0.297, 1.7, 13.778], [10.252, 8.872, 11.015], [9.304, 6.249, 5.321], [7.235, 2.443, 5.739], [7.643, 9.903, 6.14], [7.726, 0.898, 5.448], [8.959, 3.217, 9.353], [4.686, 7.863, 12.31], [0.268, 4.088, 5.404], [0.856, 7.983, 5.506], [8.371, 4.925, 23.883], [9.219, 7.124, 18.061], [1.827, 3.172, 23.507], [4.254, 3.132, 18.234], [8.369, 1.426, 23.879], [0.356, 10.174, 22.122], [9.742, 8.423, 22.408], [4.269, 10.456, 18.216], [9.592, 1.365, 20.22], [0.354, 3.175, 22.12], [5.568, 8.583, 18.523], [4.231, 8.533, 20.097], [8.031, 6.201, 14.409], [3.078, 10.18, 21.924], [4.331, 4.948, 20.267], [1.828, 10.173, 23.509], [1.828, 6.672, 23.503], [7.078, 6.673, 23.511], [7.03, 8.736, 15.099], [3.004, 3.218, 19.842], [4.494, 8.425, 22.406], [2.984, 10.253, 19.792], [3.122, 8.425, 23.875], [8.144, 10.214, 19.769], [8.179, 6.832, 19.768], [7.04, 8.557, 20.076], [7.075, 3.173, 23.508], [5.892, 5.115, 16.288], [8.432, 3.134, 19.752], [9.637, 6.159, 13.105], [0.679, 1.424, 23.935], [6.91, 3.867, 18.666], [3.122, 4.923, 23.874], [9.742, 1.423, 22.408], [0.229, 1.259, 18.234], [5.931, 8.427, 23.936], [5.604, 3.172, 22.118], [1.563, 9.981, 14.389], [1.714, 8.074, 19.899], [1.722, 4.757, 19.712], [5.684, 1.545, 18.411], [3.08, 6.675, 21.92], [3.506, 6.089, 17.962], [5.606, 6.675, 22.121], [4.489, 1.423, 22.408], [0.681, 4.926, 23.933], [10.052, 4.233, 13.736], [8.33, 10.174, 21.925], [7.077, 10.174, 23.508], [9.74, 4.924, 22.408], [8.372, 8.423, 23.881], [5.244, 5.02, 18.135], [0.681, 8.421, 23.934], [2.79, 6.385, 19.809], [0.315, 8.432, 18.565], [0.834, 1.125, 16.31], [3.131, 7.816, 14.586], [6.787, 10.164, 18.132], [7.059, 1.504, 19.878], [8.328, 6.674, 21.925], [0.356, 6.673, 22.114], [5.93, 4.923, 23.933], [6.609, 2.027, 16.738], [9.528, 8.428, 20.289], [4.493, 4.923, 22.404], [5.928, 1.423, 23.934], [3.075, 3.169, 21.921], [3.121, 1.425, 23.884], [6.394, 6.617, 18.719], [8.326, 3.177, 21.924], [8.456, 4.885, 11.308], [5.608, 10.174, 22.115], [9.092, 4.996, 20.236], [1.759, 1.696, 19.487], [4.748, 1.001, 14.633], [2.425, 1.295, 10.872], [2.536, 8.796, 12.632], [4.228, 1.412, 20.301], [7.054, 0.482, 15.023], [9.066, 8.024, 15.737], [2.128, 6.129, 15.539], [4.078, 5.11, 13.778], [9.478, 2.857, 18.012], [0.205, 6.803, 14.622], [2.996, 9.619, 16.211], [1.233, 7.823, 16.89], [0.938, 6.126, 12.048], [3.927, 2.725, 12.519], [1.615, 10.052, 18.31], [7.895, 3.96, 16.257], [5.6, 6.979, 14.608], [4.837, 8.205, 16.731]]}, "structure_after_r2SCAN": {"cell_angstrom": [10.5, 10.5, 29.0], "elements": "O O O Si O O Si Si O O O O O O Si O O Si Si O O O Si O O Si Si Si Si O O O Si Si O O O O O O O O O Si O Si O O O O O O Si Si Si O Si O Si O Si O O Si O Si Si O O O O O O O Hf O O O Hf O O O Hf O O O O Hf Hf Hf O Hf Hf Hf O Hf Hf O Hf O Hf Hf O O O Hf Hf O O O O O Hf O O O Hf O O O Hf Hf O Hf O Hf Hf O O O O O O O O O Hf O O O O O O O O O O Dy Dy O Nd Nd Nd O O O Nd O O O O Nd Nd O", "tags": "00101011101100111000011000001111010101111000110011001100011111110000110021212221121112122211212111211121221221111212221222212111111222112222121211111111111111111111", "positions_angstrom": [[1.993, 1.491, 8.659], [4.124, 2.274, 7.262], [3.122, 9.893, 10.062], [9.264, 4.665, 5.737], [7.895, 0.941, 10.018], [5.684, 2.677, 5.23], [4.524, 9.866, 9.29], [4.328, 4.608, 12.39], [5.32, 8.467, 9.569], [8.797, 4.752, 7.292], [9.961, 10.781, 17.804], [1.207, 5.69, 9.323], [2.145, 7.383, 7.722], [10.11, 0.345, 8.414], [7.025, 5.315, 10.757], [0.809, 10.234, 11.367], [3.35, 3.048, 9.719], [0.971, 0.713, 7.651], [4.201, 2.12, 5.656], [4.209, 0.537, 5.294], [8.827, 8.846, 5.747], [8.579, 2.513, 14.371], [8.669, 10.406, 9.016], [0.707, 1.694, 6.368], [6.186, 9.282, 5.726], [2.077, 8.446, 6.489], [9.853, 7.606, 6.057], [4.667, 9.713, 6.115], [6.622, 0.524, 10.941], [7.001, 6.918, 10.823], [0.689, 3.787, 10.87], [6.875, 4.674, 9.248], [0.854, 7.152, 8.686], [9.546, 3.655, 10.725], [7.365, 2.613, 7.361], [5.874, 4.76, 11.748], [4.688, 10.034, 7.703], [3.717, 0.498, 12.348], [9.858, 8.191, 12.289], [0.8, 8.117, 9.96], [6.292, 1.406, 12.286], [10.065, 7.369, 7.683], [2.804, 2.816, 5.083], [7.881, 3.848, 8.279], [5.362, 0.615, 9.943], [9.733, 2.798, 13.302], [1.689, 9.894, 7.094], [1.978, 3.761, 7.36], [3.217, 4.998, 11.247], [9.04, 9.196, 10.001], [3.549, 8.567, 5.814], [7.71, 10.076, 7.75], [4.79, 1.507, 13.02], [1.664, 5.178, 10.808], [2.926, 2.761, 8.229], [8.186, 3.61, 5.064], [1.425, 3.113, 5.975], [6.81, 9.498, 11.479], [0.696, 0.77, 14.533], [9.766, 10.615, 14.87], [5.979, 8.171, 11.008], [9.144, 2.544, 11.804], [0.579, 1.88, 13.331], [10.342, 8.997, 10.968], [9.304, 6.249, 5.321], [7.235, 2.443, 5.739], [7.643, 9.903, 6.14], [7.726, 0.898, 5.448], [9.057, 3.259, 9.263], [4.87, 7.916, 12.131], [0.268, 4.088, 5.404], [0.856, 7.983, 5.506], [8.818, 5.61, 23.432], [9.561, 7.858, 17.612], [2.274, 3.857, 23.056], [4.637, 3.806, 17.846], [8.816, 2.111, 23.427], [0.803, 10.858, 21.67], [10.189, 9.108, 21.957], [4.683, 11.064, 17.801], [10.038, 2.062, 19.763], [0.801, 3.86, 21.668], [6.005, 9.245, 18.121], [4.655, 9.181, 19.678], [8.306, 6.415, 14.232], [3.526, 10.865, 21.472], [4.746, 5.631, 19.835], [2.275, 10.858, 23.058], [2.275, 7.357, 23.051], [7.526, 7.358, 23.059], [7.477, 9.018, 14.829], [3.379, 3.898, 19.42], [4.941, 9.11, 21.954], [3.388, 10.9, 19.344], [3.569, 9.11, 23.424], [8.582, 10.909, 19.324], [8.592, 7.508, 19.327], [7.471, 9.261, 19.638], [7.522, 3.858, 23.056], [6.207, 5.677, 15.894], [8.879, 3.813, 19.266], [9.923, 6.245, 13.0], [1.126, 2.109, 23.484], [7.34, 4.513, 18.205], [3.569, 5.608, 23.422], [10.189, 2.108, 21.956], [0.65, 1.911, 17.745], [6.378, 9.112, 23.484], [6.051, 3.857, 21.666], [1.77, 10.156, 14.096], [2.14, 8.759, 19.47], [2.118, 5.452, 19.336], [6.019, 2.206, 18.036], [3.527, 7.36, 21.468], [3.88, 6.685, 17.522], [6.053, 7.36, 21.67], [4.936, 2.108, 21.956], [1.128, 5.611, 23.482], [10.11, 4.32, 13.59], [8.777, 10.859, 21.473], [7.524, 10.858, 23.056], [10.187, 5.609, 21.957], [8.819, 9.108, 23.43], [5.675, 5.654, 17.748], [1.128, 9.106, 23.482], [3.205, 7.068, 19.38], [0.721, 9.11, 18.13], [1.248, 1.619, 15.835], [3.542, 8.234, 14.343], [7.22, 10.831, 17.629], [7.498, 2.172, 19.421], [8.775, 7.358, 21.474], [0.803, 7.358, 21.662], [6.377, 5.608, 23.481], [6.756, 2.67, 16.315], [9.955, 9.093, 19.854], [4.94, 5.608, 21.952], [6.375, 2.108, 23.482], [3.522, 3.854, 21.469], [3.568, 2.11, 23.432], [6.784, 7.271, 18.356], [8.773, 3.862, 21.472], [8.642, 5.008, 11.184], [6.055, 10.859, 21.663], [9.522, 5.673, 19.77], [2.178, 2.377, 18.991], [4.989, 1.044, 14.545], [2.31, 1.42, 10.918], [2.81, 8.966, 12.353], [4.635, 2.085, 19.862], [7.333, 0.734, 15.104], [9.563, 8.364, 15.288], [2.622, 6.525, 15.36], [4.129, 5.451, 13.734], [9.863, 3.488, 17.485], [0.53, 6.726, 14.54], [3.379, 10.08, 15.814], [1.591, 8.38, 16.526], [1.128, 6.206, 11.895], [4.16, 2.981, 12.684], [2.029, 10.698, 17.872], [8.192, 4.4, 15.732], [5.947, 7.453, 14.39], [5.267, 8.797, 16.365]]}, "notes_on_the_results": {"known_limit": "Where our DFT code holds a lanthanide's 4f shell in the core, it uses pslibrary's PAW files with an added f projector. That projector was set by agreement with VASP, so a repeat in VASP isn't wholly independent. "}, "run_times": ["melt and quench of 2 cells with the learned potential PET-MAD, 64 runs (164 atoms): 2,217 to 6,336 s each on 4 vCPUs (AMD EPYC, Intel Xeon).", "r²SCAN relaxation in our DFT code, 128 runs (164 atoms): 153 to 1,060 s each on 16 vCPUs (AMD EPYC, Intel Xeon).", "HSE06 single point in our DFT code, 4 runs (164 atoms): 430 to 1,171 s each on 16 vCPUs (AMD EPYC, Intel Xeon)."]}